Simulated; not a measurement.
{"formula": "Sr3Ni2PuO9", "space_group": "P-3m1", "property": "relaxed structure and formation energy", "method": {"name": "r²SCAN+U (U = 2.4 eV on Ni)", "program": "dft", "known_error": "On oxides and halides with a U in our tests, it missed measured formation enthalpies by 0.03 eV per atom and volumes by 1% on average."}, "notes": ["A learned potential took the relaxation's first steps, and DFT finished it. No distortion of lower symmetry was looked for, except any that an order of spins or orbitals brings, so the crystal may be unstable against one.", "The values with spin–orbit coupling rest on a further run, with no atom moved and the spins started along c. All the others leave it out. With Pa to Cm we haven't tested the coupling's effect on the formation energy against measurement, and it can differ much between functionals and between programs.", "The hull is built from a list of measured and predicted phases of these elements, in the same method. Most of those were relaxed by a learned potential and then loosely by DFT, which in a few left the potential's cell as it was.", "The energies of the metals with a U, and of O₂, F₂ and Cl₂, each have a shift that is fitted to measured formation enthalpies.", "The density takes Pu's mass number as 244.", "The states at the Fermi level are averaged over about 0.1 eV.", "A label such as Sr1 counts that element's sites, in the structure's order.", "Our list of phases has no other structure of this formula, so none was compared.", "A partly filled 5f shell has several states in r²SCAN, and a calculation can end in one that is up to 0.1 eV per atom above the lowest, with another gap and another ranking of the magnetic orders.", "The moments on plutonium are the spins alone, without the orbital moment, which opposes the spin and is usually as large or larger. The real moments on plutonium, and their order, may be quite different, or they may vanish.", "Plutonium has no stable isotope, so this crystal is radioactive.", "r²SCAN+U can choose the wrong magnetic order, or give one to a crystal that really has none."], "caution": "Some of these results are doubtful; see the notes after them.", "structure": {"cell": {"a": 5.584, "c": 7.049}, "sites": [["Sr", "1a", 0, 0, 0], ["Sr", "2d", "1/3", "2/3", 0.282], ["Ni", "2d", "1/3", "2/3", 0.8409], ["Pu", "1b", 0, 0, 0.5], ["O", "3e", 0.5, 0, 0], ["O", "6i", 0.1664, 0.8336, 0.6682]], "relaxed_in": "r²SCAN+U (U = 2.4 eV on Ni)", "before_relaxation": {"source": "a calculated one from the Alexandria database", "space_group": "P-3m1", "cell": {"a": 5.65, "c": 7.15}, "sites": [["Sr", "1a", 0, 0, 0], ["Sr", "2d", "1/3", "2/3", 0.2801], ["Ni", "2d", "1/3", "2/3", 0.84], ["Pu", "1b", 0, 0, 0.5], ["O", "3e", 0.5, 0, 0], ["O", "6i", 0.1652, 0.8348, 0.6667]]}}, "values": {"formation_energy_eV_per_atom": -2.447, "energy_above_hull_meV_per_atom": 28, "band_gap_eV": 0.0, "states_at_fermi_level_per_eV_per_atom": 0.14, "unenhanced_sommerfeld_coefficient_mJ_per_K2_per_mol_of_atoms": 0.32, "density_g_per_cm3": 6.7, "volume_Å3_per_atom": 12.69, "magnetic_order": "ferromagnetic", "kind_of_order_is_decided_in_this_method": true, "net_moment_μB_per_formula_unit": 4.0, "formation_energy_with_spin_orbit_eV_per_atom": -2.489, "band_gap_with_spin_orbit_eV": 0.0, "states_at_fermi_level_with_spin_orbit_per_eV_per_atom": 0.17, "dimensions_of_bonding": 3, "is_polar": false, "nearest_neighbours_Å": {"Ni–O": 1.96, "Pu–O": 2.0, "Sr–O": 2.56}, "neighbours": {"Sr1": "12 O (6 at 2.79 and 6 at 2.84 Å) [SrO₁₂ cuboctahedron]", "Sr2": "12 O (3 at 2.56, 6 at 2.81 and 3 at 3.17 Å) and 1 Ni at 3.11 Å [SrO₁₂ cuboctahedron]", "Ni": "6 O (3 at 1.96 and 3 at 2.02 Å) [NiO₆ octahedron]", "Pu": "6 O at 2.00 Å [PuO₆ octahedron]", "O1": "2 Ni at 1.96 Å (180° apart) and 4 Sr (2 at 2.56 and 2 at 2.79 Å)", "O2": "1 Pu at 2.00 Å, 1 Ni at 2.02 Å and 4 Sr (2 at 2.81, 1 at 2.84 and 1 at 3.17 Å)"}, "shortest_distances_of_other_pairs_Å": {"Sr–Pu": 3.52, "Sr–Sr": 3.79, "Ni–Ni": 3.93}, "lowest_mixture_of_other_formulas": [{"formula": "Sr2PuO5", "space_group": "P2_1/c", "share_of_atoms": 0.533, "formation_energy_eV_per_atom": -3.164, "structure_is_by_analogy": true}, {"formula": "SrNiO3", "space_group": "Pnma", "share_of_atoms": 0.333, "formation_energy_eV_per_atom": -1.87, "structure_is_from": "our own calculations"}, {"formula": "NiO", "space_group": "Fm-3m", "share_of_atoms": 0.133, "formation_energy_eV_per_atom": -1.234, "structure_is_from": "the Materials Project"}], "energy_above_that_mixture_meV_per_atom": 28}, "notes_on_the_results": {"notes": ["Through its 12 O, Sr1 shares faces with 6 Sr, 6 Ni and 2 Pu, and corners with 12 Sr. Through its 12 O, Sr2 shares faces with 6 Sr, 5 Ni and 3 Pu, and corners with 12 Sr. Through its 6 O, Ni shares faces with 8 Sr, and corners with 3 Ni (Ni–O–Ni 180°) and 3 Pu. Through its 6 O, Pu shares faces with 8 Sr, and corners with 6 Ni.", "The formation energy is relative to fcc Sr (ferromagnetic in r²SCAN, unlike the real metal; the moments lower that metal by about 8 meV per Sr atom), Ni's fitted energy, distorted δ-Pu (not its usual form, antiferromagnetic in r²SCAN, unlike the real metal) and O₂'s fitted energy.", "The Ni ions lie on a symmetry axis and, by a rough count from the net moment, may have their d level partly filled, and no run started from a Jahn–Teller distortion that alternates from ion to ion. So r²SCAN+U could have missed a gap that needs such a distortion, or an order of the orbitals or charges.", "Occupations of the d shells' natural orbitals, out of 1 for each spin, with U = 2.4 eV on Ni: Ni, majority 1.00 × 3, 0.92 × 2 and minority 0.99 × 3, 0.19 × 2.", "The electrons with a U may settle in several states, and this is the lowest that a search found in this cell.", "It has no gap, as the valence and conduction bands overlap, by at least 0.66 eV. r²SCAN puts the filled 5f levels of plutonium too high and the empty ones too low, which can close a gap, and then makes its magnetic order unreliable.", "With spin–orbit coupling it has no gap, as the valence and conduction bands, of both spins together, overlap by at least 0.42 eV. Without it there is none, as they overlap by at least 0.66 eV. The two overlaps come from different k-points, so a change in them needn't all be the coupling's.", "The crystal comes out as a metal with its U, which suits insulators: a U favours moments, and an order of charges or orbitals that would open a gap can be missed."]}, "run_times": {"relaxation_and_ground_state": ["The learned potential PET-OMat, first guess at the structure, which DFT may not use (15 atoms): 9 s on 4 vCPUs (Intel Xeon).", "r²SCAN+U single point, 8 runs (15 atoms): from 20 s (144 k-points, spin-polarised, light settings) to 34 s (4×4×4 k-mesh, spin-polarised) on 4 vCPUs, summing to 3.3 min.", "r²SCAN+U single point, 24 runs (spin-polarised): from 12 s (30 atoms, 72 k-points, light settings) to 2.6 min (60 atoms, 96 k-points, light settings) on 16 vCPUs, summing to 16 min.", "r²SCAN+U single point, 2 runs (60 atoms, spin-polarised): 6.6 min (96 k-points, light settings) and 14 min (288 k-points) on 32 vCPUs.", "r²SCAN+U search for the lowest filling of the orbitals, 2 runs (15 atoms, 18 k-points, spin-polarised, light settings): 15 to 41 s each on 4 vCPUs (Intel Xeon).", "r²SCAN+U relaxation, 4 runs (spin-polarised): from 93 s (15 atoms, 288 k-points, 7 steps) to 36 min (60 atoms, 80 k-points, 15 steps) on 16 vCPUs, summing to 44 min.", "r²SCAN+U single point with band energies, 4 runs (15 atoms, 1,152 k-points, spin-polarised): from 31 s (bands at 6 k-points) to 2.2 min (bands at 395 k-points) on 16 vCPUs, summing to 4.8 min.", "r²SCAN+U single point with density of states (15 atoms, 108 k-points, 864-point k-mesh for the density of states, spin-polarised): 22 s on 16 vCPUs (Intel Xeon).", "r²SCAN+U+SOC single point with density of states (15 atoms, 108 k-points, 864-point k-mesh for the density of states): 2.7 min on 16 vCPUs (Intel Xeon).", "r²SCAN+U+SOC single point with band energies (15 atoms, 108 k-points, bands at 12 k-points): 41 s on 16 vCPUs (AMD EPYC).", "Together these used 29 vCPU-hours."]}}